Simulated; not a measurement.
{"formula": "NiAs2", "space_group": "Pa-3", "property": "optical response and colour of a metal", "method": {"name": "r²SCAN", "program": "dft", "known_error": "In our tests on 21 metals, its reflectance near 633 nm missed the measured one by 4 percentage points in the median, but by 19 to 28 in copper, TiN and AuAl₂, and in an earlier test by 38 in VN."}, "notes": ["The spectrum is that of independent particles, without local fields or spin–orbit coupling. The free electrons' damping isn't calculated, but taken as 0.1 eV. The transitions between bands are smeared by 0.1 eV, and their lifetimes, which would smooth peaks and dips, are left out.", "A reflectance is a flat surface's at normal incidence, and the colour is that of its mirror reflection in daylight. They and ε are means over polarisations. The film is free-standing and has that mean ε, and the sunlight is AM1.5G. The sphere is far smaller than the wavelength, and a value for a range is a mean over photon energy.", "The lowest plasmon is taken as the first energy at which ε₁ rises through zero with an ε₂ under 2, or under 5 if that zero is sharp. The strongest peak of energy loss can lie far higher. Over 8 eV ε₁ often grazes zero, so the plasmon can be many eV wide, and another zero could have counted. Its energy hasn't been tested against measurement.", "The remaining notes are on the crystal's structure and ground state.", "The measured crystal that matches it was made under high pressure, and may be only metastable at normal pressure.", "A real form can lie above another if it is made at high pressure or temperature. DFT can also misrank two forms, as r²SCAN puts rutile above anatase, and hcp Co above bcc."], "values": {"unscreened_plasma_energy_of_free_electrons_eV": 2.38, "lowest_plasmon_eV": 20.65, "interband_onset_eV": null, "reflectance_percent": {"450 nm": 61, "550 nm": 61, "633 nm": 60, "650 nm": 60}, "permittivity_at_633_nm": {"ε1": 14, "ε2": 38}, "interband_ε2": {"0.5 eV": 11, "0.75 eV": 25, "1 eV": 26, "1.25 eV": 31, "1.5 eV": 41, "2 eV": 38, "3 eV": 30, "5 eV": 9.2}, "colour_CIELAB": {"L*": 82, "a*": -1, "b*": 0, "C*": 1}, "sunlight_absorbed_by_an_opaque_piece_percent": 41, "daylight_through_a_10_nm_film_percent": 11, "absorption_of_a_small_sphere_in_water_um2_per_um3": {"400 to 700 nm": 7.4, "700 to 1350 nm": 2.2}, "mean_interband_ε2_from_800_to_2500_nm": 28}, "structure": {"cell": {"a": 5.75}, "sites": [["Ni", "4a", 0, 0, 0], ["As", "8c", 0.3781, 0.3781, 0.3781]], "relaxed_in": "r²SCAN", "starting_structure": "a measured one from the Crystallography Open Database"}, "ground_state": {"method": "r²SCAN", "program": "dft", "energy_above_hull_meV_per_atom": 18, "magnetic_order": "none"}, "notes_on_the_results": {"notes": ["The mean ε₁ first rises through zero at 0.35 eV, but with an ε₂ of 21 that is too damped to count as a plasmon. The lowest zero that is sharp, or has little loss, is the plasmon at 20.65 eV.", "Up to 8 eV, the mean ε₂ of the transitions between bands has a local peak of 40 at 1.5 eV. It is already over 1 at 0.3 eV, the lowest energy that is looked at, so no onset is given. A clear window, in which it stays under 1 just above the plasmon, is looked for only where the plasmon lies under 5 eV.", "The absorption of a small sphere of it in water has no strong, clear peak between 0.5 and 5 eV, but rises to 57 μm² per μm³ by 5 eV. The sphere's plasmon needs ε₁ near −3.5 and a small ε₂.", "The remaining notes are on the crystal's structure and ground state.", "The crystal lies 18 meV per atom above another structure of this formula, a measured one (COD 9012572) in space group Pnnm."]}, "run_times": {"this_property": ["r²SCAN single point with independent-particle optics (12 atoms, 432 k-points, 78 empty bands): 25 min on 4 vCPUs (AMD EPYC)."]}}